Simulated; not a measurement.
{"series": "Core levels of the products of the adsorption of PH3 on Ru(0001)", "what_changes": "how the surface is ended", "about": "These values are gathered from the members' own records, and the series may have further members that aren't given here. A pair of members is compared in the methods that have both. The methods disagree on it if two put it in opposite orders, each by more than any stated margin, and it's otherwise too close to tell if one is within that margin. Signs are counted likewise. A percentage is null where the mean size is within the margin. Agreement between methods doesn't show that they're right.", "quantities": [{"quantity": "P 2p3/2 binding energy from the Fermi level, in eV", "methods_and_checks": ["Plane-wave PAW DFT in VASP 6.6.1, as the difference of total energies with and without a core hole, corrected on a surface for the hole's periodic images. Each functional takes the same structure, which r²SCAN+rVV10 in our DFT code relaxed, mostly from a learned potential's proposal. Each element's binding energies are tied to one measured line, so the functionals' agreement on their size shows little, and it's their changes between members that test them. The runs have a frozen core, and on our test molecules r²SCAN's 2p shifts of Al, Si, P and S were on average 6 to 7% larger than all-electron PySCF's, by up to 0.6 eV, and some metals' were off by as large a share or more. A small shift whose initial- and final-state parts nearly cancel can be off by a larger one. A member with unlike atoms of an element gives the sort that its note names. Unless the quantity names an element, that atom can be of another element from one member to the next, as the one that binds comes first. Outside metals each face has its own zero, its vacuum level, so a change of binding energy between faces includes that of their potentials, and spectra wouldn't show it as it stands. Members can differ in their site and coverage, and their own records have the known errors."], "members": [{"member": "bare Ru(0001)", "note": "2p3/2 of P, bonded to 3 Ru of the surface; its sort is unchecked against measurements", "r²SCAN": 128.18, "RPBE": 128.28, "PBEsol": 128.4}, {"member": "Ru(0001), with a quarter layer of O in hcp hollows (2×2)", "note": "2p3/2 of P in PH2, bonded to 2 H, and to 3 Ru of the surface; its sort is unchecked against measurements", "r²SCAN": 129.5, "RPBE": 129.56, "PBEsol": 129.57}], "agreement": {"margin": 0.1, "all methods": {"on_each_member's_sign": {"agree": 2, "disagree": 0}, "on_each_pair's_order": {"agree": 1, "disagree": 0}}, "RPBE against r²SCAN": {"on_each_member's_sign": {"agree": 2, "disagree": 0}, "on_each_pair's_order": {"agree": 1, "disagree": 0}, "mean_difference": 0.08, "mean_absolute_difference_as_percent_of_the_mean_size": 0.1, "mean_absolute_difference_in_changes_between_members_as_percent_of_their_mean_size": 3.0}, "PBEsol against r²SCAN": {"on_each_member's_sign": {"agree": 2, "disagree": 0}, "on_each_pair's_order": {"agree": 1, "disagree": 0}, "mean_difference": 0.145, "mean_absolute_difference_as_percent_of_the_mean_size": 0.1, "mean_absolute_difference_in_changes_between_members_as_percent_of_their_mean_size": 11.4}}}, {"quantity": "shift from free PH3's P bonded to 3 H, in eV", "methods_and_checks": ["Plane-wave PAW DFT in VASP 6.6.1, as the difference of total energies with and without a core hole, corrected on a surface for the hole's periodic images. Each functional takes the same structure, which r²SCAN+rVV10 in our DFT code relaxed, mostly from a learned potential's proposal. Each element's binding energies are tied to one measured line, so the functionals' agreement on their size shows little, and it's their changes between members that test them. The runs have a frozen core, and on our test molecules r²SCAN's 2p shifts of Al, Si, P and S were on average 6 to 7% larger than all-electron PySCF's, by up to 0.6 eV, and some metals' were off by as large a share or more. A small shift whose initial- and final-state parts nearly cancel can be off by a larger one. A member with unlike atoms of an element gives the sort that its note names. Unless the quantity names an element, that atom can be of another element from one member to the next, as the one that binds comes first. Outside metals each face has its own zero, its vacuum level, so a change of binding energy between faces includes that of their potentials, and spectra wouldn't show it as it stands. Members can differ in their site and coverage, and their own records have the known errors."], "members": [{"member": "bare Ru(0001)", "note": "2p3/2 of P, bonded to 3 Ru of the surface; counted from free PH3's P bonded to 3 H; its sort is unchecked against measurements", "r²SCAN": -3.81, "RPBE": -3.89, "PBEsol": -3.46}, {"member": "Ru(0001), with a quarter layer of O in hcp hollows (2×2)", "note": "2p3/2 of P in PH2, bonded to 2 H, and to 3 Ru of the surface; counted from free PH3's P bonded to 3 H; its sort is unchecked against measurements", "r²SCAN": -2.33, "RPBE": -2.46, "PBEsol": -2.17}], "agreement": {"margin": 0.1, "all methods": {"on_each_member's_sign": {"agree": 2, "disagree": 0}, "on_each_pair's_order": {"agree": 1, "disagree": 0}}, "RPBE against r²SCAN": {"on_each_member's_sign": {"agree": 2, "disagree": 0}, "on_each_pair's_order": {"agree": 1, "disagree": 0}, "mean_difference": -0.105, "mean_absolute_difference_as_percent_of_the_mean_size": 3.4, "mean_absolute_difference_in_changes_between_members_as_percent_of_their_mean_size": 3.4}, "PBEsol against r²SCAN": {"on_each_member's_sign": {"agree": 2, "disagree": 0}, "on_each_pair's_order": {"agree": 1, "disagree": 0}, "mean_difference": 0.255, "mean_absolute_difference_as_percent_of_the_mean_size": 8.3, "mean_absolute_difference_in_changes_between_members_as_percent_of_their_mean_size": 12.8}}}, {"quantity": "shift from the substrate's own line, of a surface atom that the species has changed, in eV", "methods_and_checks": ["Plane-wave PAW DFT in VASP 6.6.1, as the difference of total energies with and without a core hole, corrected on a surface for the hole's periodic images. Each functional takes the same structure, which r²SCAN+rVV10 in our DFT code relaxed, mostly from a learned potential's proposal. Each element's binding energies are tied to one measured line, so the functionals' agreement on their size shows little, and it's their changes between members that test them. The runs have a frozen core, and on our test molecules r²SCAN's 2p shifts of Al, Si, P and S were on average 6 to 7% larger than all-electron PySCF's, by up to 0.6 eV, and some metals' were off by as large a share or more. A small shift whose initial- and final-state parts nearly cancel can be off by a larger one. A member with unlike atoms of an element gives the sort that its note names. Unless the quantity names an element, that atom can be of another element from one member to the next, as the one that binds comes first. Outside metals each face has its own zero, its vacuum level, so a change of binding energy between faces includes that of their potentials, and spectra wouldn't show it as it stands. Members can differ in their site and coverage, and their own records have the known errors."], "members": [{"member": "bare Ru(0001)", "note": "3d5/2 of surface Ru bonded to H and 9 Ru, and to P of the species; its sort is unchecked against measurements", "r²SCAN": -0.24, "RPBE": -0.24, "PBEsol": -0.25}, {"member": "Ru(0001), with a quarter layer of O in hcp hollows (2×2)", "note": "3d5/2 of surface Ru bonded to H and 9 Ru, and to P of the species; its sort is unchecked against measurements", "r²SCAN": -0.32, "RPBE": -0.3, "PBEsol": -0.32}], "agreement": {"margin": 0.1, "all methods": {"on_each_member's_sign": {"agree": 2, "disagree": 0}, "on_each_pair's_order": {"agree": 0, "disagree": 0, "too_close_to_tell": 1}}, "RPBE against r²SCAN": {"on_each_member's_sign": {"agree": 2, "disagree": 0}, "on_each_pair's_order": {"agree": 0, "disagree": 0, "too_close_to_tell": 1}, "mean_difference": 0.01, "mean_absolute_difference_as_percent_of_the_mean_size": 3.6, "mean_absolute_difference_in_changes_between_members_as_percent_of_their_mean_size": null}, "PBEsol against r²SCAN": {"on_each_member's_sign": {"agree": 2, "disagree": 0}, "on_each_pair's_order": {"agree": 0, "disagree": 0, "too_close_to_tell": 1}, "mean_difference": -0.005, "mean_absolute_difference_as_percent_of_the_mean_size": 1.8, "mean_absolute_difference_in_changes_between_members_as_percent_of_their_mean_size": null}}}]}